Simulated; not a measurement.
{"formula": "BaLaSi", "space_group": "Pnma", "property": "orbital make-up of the electronic states", "method": {"name": "r²SCAN, with Löwdin's projections of the states", "program": "our DFT code", "known_error": "In our tests on 61 crystals, our DFT code and VASP agreed within 0.05 eV on a centre and 1 point on a share nine times in ten, but another choice of orbitals often changes a share by 10 to 60% of itself, and typically moves a centre by 0.1 eV, or by 0.3 for an early metal's d and 0.7 for a metal's p."}, "notes": ["Our DFT code projects the states on free atoms' orbitals, made orthogonal by Löwdin's method, and our own script averages over energy, so counts and shares are approximate.", "A shell's centre is the mean energy of the middle 80% of its filled states, over all its element's atoms, and its marks are the means around their 10% and 90% points. Its count includes its share of the bonds, so a formally empty shell has one too.", "Energies are from the Fermi level, and states are counted down to −12 eV, or −17 for Ba 5p, La 5d and Si 3p. A shell may have gaps between its marks, so its centre is a mean and needn't be a level. Weight in a distant band can pull a mark far out, and the centre too.", "Densities of states are of both spins, and are converged to about 5%, except beside narrow peaks and in dips. Those at the Fermi level are averaged over about 0.1 eV, so beside a steep edge they take in its tail.", "The rest of the states lies in shells that aren't named, such as most elements' outer s, or in no orbital, as between the atoms. Most metals' empty p shells aren't projected on, so their neighbours' counts and shares take in part of that weight.", "The empty d shell of Ba is projected on for the shares, and not for the counts.", "The d shells of Ba and La are wide enough to take in part of the neighbours' states, so their weight in the filled states and at the Fermi level can be too high.", "The f shell of La is empty in the free atom, so its count is mixed in from other states, and its weight in the filled states and at the Fermi level depends much on the projection.", "These states are calculated without spin–orbit coupling, which would split Ba 5p.", "The remaining notes are on the crystal's structure and ground state.", "r²SCAN can give a metal moments that are too large, or that the real one lacks, and can choose the wrong order."], "structure": {"cell": {"a": 8.91, "b": 5.261, "c": 8.671}, "sites": [["Ba", "4c", 0.0153, 0.25, 0.1777], ["La", "4c", 0.1535, 0.25, 0.5998], ["Si", "4c", 0.3031, 0.25, 0.921]], "relaxed_in": "r²SCAN", "starting_structure": "a calculated one from the Alexandria database"}, "values": {"filled_shells": {"Ba 5p": {"electrons_per_atom": 5.9, "centre_eV": -14.24, "lower_mark_eV": -14.5, "upper_mark_eV": -14.1}, "La 5d": {"electrons_per_atom": 2.5, "centre_eV": -1.85, "lower_mark_eV": -6.0, "upper_mark_eV": -0.3}, "La 4f": {"electrons_per_atom": 0.1, "centre_eV": -1.38, "lower_mark_eV": -3.8, "upper_mark_eV": -0.2}, "Si 3p": {"electrons_per_atom": 3.4, "centre_eV": -1.68, "lower_mark_eV": -2.4, "upper_mark_eV": -1.1}}, "states_at_the_fermi_level_per_eV_per_atom": 0.52, "mean_states_per_eV_per_atom_in_ranges_from_the_fermi_level": {"−1.5 to 0 eV": 0.67, "−0.3 to 0 eV": 0.54, "0 to 0.3 eV": 0.54, "0 to 1.5 eV": 1.1}, "shares_at_the_fermi_level_percent": {"La 5d": 43, "Ba 5d": 36, "Si 3p": 8, "La 4f": 4, "the rest": 9}, "states_at_the_fermi_level_per_eV_per_atom_of_its_element": {"Ba 5d": 0.56, "La 5d": 0.67, "La 4f": 0.058, "Si 3p": 0.13}}, "ground_state": {"method": "r²SCAN", "program": "our DFT code", "energy_above_hull_meV_per_atom": 49, "magnetic_order": "ferromagnetic"}, "notes_on_the_results": {"notes": ["Within 1.5 eV of the Fermi level the density of states, per eV and atom and averaged over about 0.1 eV, is highest (2.19) at the upper end of that range. Within 1.5 eV of the Fermi level it is lowest (0.14) at −0.80 eV."]}, "run_times": {"this_property": ["Our DFT code, r²SCAN single point with density of states, 2 runs (12 atoms, 112 k-points, 832-point k-mesh for the density of states, spin-polarised): 96 s to 1.9 min each on 16 vCPUs (Intel Xeon).", "Of these, the runs added for the analysis of the shells (methods run: r²SCAN) used 26 vCPU-minutes.", "Of these, the runs added for the analysis of the Fermi level (methods run: r²SCAN) used 30 vCPU-minutes.", "A calculation may also rest on runs that weren't added for it."]}}